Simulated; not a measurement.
{"formula": "BaPb3S4", "space_group": "Cmmm", "property": "refractive index and optical absorption", "method": {"name": "r²SCAN with spin–orbit coupling, by independent particles, with the shift that would give HSE06's gap without the coupling, and without excitons, local fields or phonons", "program": "dft", "known_error": "In our tests it missed 15 measured gaps of compounds of Tl, Pb or Bi by 0.4 eV on average, mostly too low, and eight refractive indices were 4% too high."}, "notes": ["Each transition is smeared by 0.1 eV, which limits how well an onset is placed.", "The remaining notes are on the crystal's structure and ground state.", "Without spin–orbit coupling, the gap in r²SCAN+rVV10 of a compound of Pb, Bi or Po can be far wider than the real one, as it is in PbTe and Bi₂Te₃.", "With spin–orbit coupling a gap in r²SCAN+rVV10 is usually too narrow, so it needn't be nearer the real one than the gap without."], "caution": "Some of these results are doubtful; see the notes after them.", "structure": {"cell": {"a": 8.57, "b": 12.107, "c": 4.285}, "sites": [["Ba", "2a", 0, 0, 0], ["Pb", "2b", 0.5, 0, 0], ["Pb", "4f", 0.25, 0.25, 0.5], ["S", "4h", 0.259, 0, 0.5], ["S", "4i", 0, 0.2545, 0]], "relaxed_in": "r²SCAN+rVV10", "starting_structure": "a calculated one from the Alexandria database"}, "values": {"refractive_index_at_long_wavelengths": 3.4, "electronic_permittivity": 11.6, "refractive_index_at_589_nm": 3.92, "refractive_index_at_589_nm_by_polarisation": {"along a": 3.86, "along b": 4.01, "along c": 3.91}, "birefringence_at_long_wavelengths": 0.023, "birefringence_at_589_nm": 0.149, "abbe_number": null, "onset_of_direct_absorption_at_1_per_μm_eV": 0.88, "onset_above_band_gap_eV": 0.21, "onset_of_direct_absorption_at_10_per_μm_eV": 1.87, "direct_absorption_at_589_nm_per_μm": 18, "efficiency_of_an_ideal_solar_cell_0.5_μm_thick_by_direct_absorption_percent": 19.2}, "ground_state": {"method": "r²SCAN+rVV10", "program": "dft", "energy_above_hull_meV_per_atom": 15, "magnetic_order": "none"}, "notes_on_the_results": {"notes": ["Every transition is moved up by 0.21 eV, which without the coupling would make the least direct gap 1.36 eV, as in HSE06. The coupling narrows r²SCAN's least direct gap by 0.69 eV, to 0.47 eV, which the shift makes 0.67 eV. It narrows r²SCAN's band gap by 0.69 eV, and the same change turns the 1.36 eV in HSE06 into 0.67 eV.", "The polarisations' onsets lie close together: their spread, from where one reaches 1 per μm to where all do, is 0.01 eV.", "Up to 8 eV, the mean ε₂, smoothed by 0.1 eV, has a peak of 16 at 3.2 eV.", "Light of 589 nm lies above the direct gap, so the index there is the real part of a complex one, which we haven't tested and which can change fast with the wavelength. The mean index rises by 0.0491 from 656 to 486 nm, for an Abbe number of 59.6, which doesn't count, since the crystal absorbs at or near those wavelengths.", "Sunlight (AM1.5G) offers 61.1 mA/cm² above the band gap of 0.67 eV, of which a film 500 nm thick on a mirror, with no reflection at its front, absorbs 52.8. With only the radiative loss of a perfect absorber with that gap, a film's efficiency would be 19.2%.", "Without the coupling, by the same functional and shift, absorption would reach 1 per μm at 1.55 eV, which is 0.19 eV above its band gap of 1.36 eV; the spread between polarisations would be 0.31 eV; at 589 nm the absorption would be 5.4 per μm and the index 3.75; a film's efficiency would be 26.7%."]}, "run_times": {"this_property": ["r²SCAN single point, 2 runs (8 atoms): 7 s (54 k-points) and 12 s (180 k-points) on 4 vCPUs (Intel Xeon).", "r²SCAN single point with band energies, 2 runs (8 atoms, 54 k-points): 8 s (bands at 13 k-points) and 15 s (bands at 72 k-points) on 4 vCPUs (Intel Xeon).", "HSE06 single point with band energies (8 atoms, 105 k-points, bands at 7 k-points): 21 s on 16 vCPUs (Intel Xeon).", "r²SCAN+SOC single point with band energies (8 atoms, 54 k-points, with a search for the band edges over many further k-points): 14 s on 16 vCPUs (Intel Xeon).", "r²SCAN+SOC ground state and band symmetries (8 atoms, 96 k-points): 38 s on 16 vCPUs (Intel Xeon).", "r²SCAN+SOC single point with independent-particle optics (8 atoms, 128 k-points, 3,456-point k-mesh for the optics, 168 bands): 5.7 min on 16 vCPUs (Intel Xeon).", "r²SCAN single point with independent-particle optics (8 atoms, 128 k-points, 3,456-point k-mesh for the optics, 84 bands): 67 s on 16 vCPUs (Intel Xeon).", "r²SCAN single point with independent-particle optics (8 atoms, 80 k-points, 20-point k-mesh for the optics, 84 bands, k·p interpolation between the k-points): 18 s on 4 vCPUs (AMD EPYC).", "Together these used 2.2 vCPU-hours."]}}